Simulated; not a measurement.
{"material": "amorphous Ge₄₄Si₂₃Te₂₀Se₁₃", "nominal_atomic_percent": {"Ge": 44.0, "Se": 13.0, "Si": 23.0, "Te": 20.0}, "how_its_cells_were_made": "A learned potential (a NEP) cooled 6 melts of about 100 atoms (starting temperature 1200 K) at 0.7 K/ps, under 0.3 GPa, and another, PET-MAD, annealed them. VASP, in r²SCAN+rVV10 without spin, then relaxed each glass's atoms and volume at 0 K. The melts were cooled under a load, which was chosen to bring six trial glasses near their measured densities. So fast a quench leaves more disorder than a real glass has, and the composition may really crystallise or unmix.", "cell": "Number 2 of 6. One cell's values scatter about the glass's.", "atoms_in_the_cell": {"Ge": 44, "Se": 13, "Si": 23, "Te": 20}, "structure": {"method": "A learned potential's quench, last relaxed in r²SCAN+rVV10 by our DFT code.", "cubic_cell_side_angstrom": 13.867, "positions_angstrom": {"Ge": [[2.18, 11.19, 1.27], [12.67, 6.55, 10.27], [11.01, 11.98, 5.89], [2.64, 5.74, 7.21], [3.42, 11.28, 4.66], [12.26, 11.42, 9.31], [9.09, 1.61, 4.75], [3.27, 6.67, 13.84], [10.08, 13.58, 12.34], [7.76, 13.74, 1.25], [4.43, 12.64, 12.66], [9.29, 1.14, 10.53], [4.5, 12.63, 8.44], [7.41, 6.53, 9.11], [1.14, 1.51, 8.78], [10.93, 1.15, 0.38], [13.08, 7.67, 8.06], [1.09, 5.76, 5.29], [12.6, 6.49, 5.89], [10.24, 7.07, 11.93], [6.1, 12.3, 10.67], [5.99, 4.48, 8.5], [12.9, 12.24, 2.79], [11.29, 9.29, 8.39], [5.18, 3.24, 13.64], [11.42, 4.35, 5.47], [3.39, 8.14, 10.33], [2.06, 12.96, 8.33], [13.27, 1.06, 7.12], [0.84, 10.99, 9.17], [1.12, 9.14, 7.39], [9.82, 9.94, 11.56], [4.33, 8.89, 13.49], [2.73, 6.06, 11.48], [0.67, 5.01, 10.62], [13.33, 11.12, 12.99], [11.49, 3.3, 12.83], [1.01, 9.3, 2.31], [0.83, 13.23, 6.17], [1.24, 9.86, 4.87], [5.3, 13.16, 1.14], [9.5, 8.36, 9.8], [1.93, 3.92, 8.81], [13.32, 11.55, 5.08]], "Se": [[9.26, 5.77, 1.3], [10.5, 12.47, 2.28], [12.7, 10.1, 1.53], [8.17, 9.13, 5.86], [8.05, 12.48, 13.05], [7.38, 12.45, 4.3], [4.95, 8.65, 6.81], [2.88, 0.57, 12.29], [13.61, 1.39, 10.73], [11.49, 3.84, 9.0], [8.82, 5.95, 7.13], [2.54, 6.26, 3.44], [1.38, 3.35, 5.24]], "Si": [[2.29, 1.09, 0.57], [9.94, 4.0, 7.31], [1.38, 6.99, 1.58], [7.21, 11.18, 6.18], [8.92, 3.63, 2.05], [10.15, 3.37, 10.83], [13.1, 2.66, 5.41], [4.87, 11.0, 6.63], [4.29, 11.34, 2.39], [3.11, 7.97, 7.99], [9.63, 0.25, 8.37], [10.6, 3.05, 3.59], [11.11, 5.51, 13.74], [11.4, 11.69, 11.58], [11.68, 13.24, 7.81], [2.93, 10.75, 12.93], [1.02, 13.27, 1.72], [8.74, 1.97, 7.1], [9.6, 13.14, 4.27], [13.76, 3.27, 12.03], [1.77, 9.78, 11.11], [10.38, 9.69, 6.21], [6.58, 2.15, 8.12]], "Te": [[7.85, 2.39, 0.07], [5.76, 9.39, 1.75], [4.75, 0.95, 6.89], [9.03, 8.79, 13.66], [4.84, 4.89, 6.16], [5.33, 5.54, 1.16], [0.01, 8.25, 12.12], [13.25, 13.73, 13.59], [12.67, 1.72, 3.1], [2.51, 13.77, 4.28], [4.37, 1.7, 1.92], [8.3, 5.09, 11.29], [4.09, 3.92, 10.35], [6.67, 1.21, 10.54], [12.77, 6.15, 1.73], [1.33, 3.39, 0.28], [7.2, 3.27, 3.87], [8.33, 11.92, 8.38], [5.77, 8.61, 11.3], [11.49, 8.29, 4.38]]}}, "density": {"method": "The volume that VASP's r²SCAN+rVV10 gave after the learned potential's quench.", "known_error": "It was about 4% under the measured density in 32 chalcogenide glasses and films.", "g_per_cm3": 4.62}, "thermal_conductivity": {"method": "Calculated by the harmonic theory of Allen and Feldman, in r²SCAN+rVV10 without spin, by our plane-wave PAW DFT code. That relaxed the cell's atoms again at its volume, to 0.003 eV/Å, and found its force constants by perturbation theory, at 300 eV and Γ. They were interpolated to 4×4×4 wavevectors, with the long-ranged forces of the Born charges. A mode's diffusivity sums its couplings to the others by the heat flux, and we gave that sum's delta function a Gaussian's standard deviation of 0.5 meV, which is four spacings of the lower half of the modes. The modes have Bose–Einstein statistics, and the structure is frozen at every temperature. Anharmonicity, the long free paths of sound waves, any electrons' heat and a film's interfaces are left out.", "known_error": "It usually reads low, and it failed its check on changes. For about 35 chalcogenide glasses and films at room temperature, it gave a median of about 0.75 of the measured value, and 0.6 to 1.15 for eight in ten. Most bulk selenides read about 0.7, as did Ge₂Sb₂Te₅, the best-measured film, while one laboratory's films and two Te-rich glasses mostly read high. It followed the changes among bulk Ge–Ga–Se glasses, but among like tellurides it did worse than assuming none. Other temperatures are unchecked, and many such glasses soften or crystallise below 600 K.", "at_300_k_w_per_m_k": 0.206, "along_x_y_and_z_at_300_k_w_per_m_k": [0.197, 0.216, 0.206], "by_temperature_w_per_m_k": {"100 K": 0.18, "150 K": 0.195, "200 K": 0.201, "250 K": 0.204, "300 K": 0.206, "400 K": 0.208, "500 K": 0.209, "600 K": 0.21}}, "dielectric_response": {"method": "Perturbation theory in r²SCAN+rVV10 by our DFT code, on one shifted k-point, with the ions' part from the harmonic modes at Γ. One soft mode can dominate that part in a cell.", "known_error": "These weren't checked against measurements, and defect levels in a quenched cell's gap can inflate them. In 99 chalcogenide cells the electronic constant was a median 6% above that of a method in VASP, and the static one 9%. In this cell, the program warned that the k-points may be too few for this response.", "electronic_dielectric_constant": 15.1, "static_dielectric_constant": 19.6, "mean_born_charges_e": {"Ge": 0.69, "Se": -1.86, "Si": 1.17, "Te": -1.66}}, "run_times": ["r²SCAN+rVV10 relaxation, perturbation theory with a field and Allen–Feldman sums in our DFT code (100 atoms): 775 s on 16 vCPUs (AMD EPYC)."]}